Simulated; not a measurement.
{"formula": "Sr5Ga2Ge", "space_group": "I4/mcm", "property": "orbital make-up of the electronic states", "method": {"name": "r²SCAN, with Löwdin's projections of the states", "program": "our DFT code", "known_error": "In our tests on 61 crystals, our DFT code and VASP agreed within 0.05 eV on a centre and 1 point on a share nine times in ten, but another choice of orbitals often changes a share by 10 to 60% of itself, and typically moves a centre by 0.1 eV, or by 0.3 for an early metal's d and 0.7 for a metal's p."}, "notes": ["Our DFT code projects the states on free atoms' orbitals, made orthogonal by Löwdin's method, and our own script averages over energy, so counts and shares are approximate.", "A shell's centre is the mean energy of the middle 80% of its filled states, over all its element's atoms, and its marks are the means around their 10% and 90% points. Its count includes its share of the bonds, so a formally empty shell has one too.", "Energies are from the Fermi level, and states are counted down to −17 eV. A shell may have gaps between its marks, so its centre is a mean and needn't be a level. Weight in a distant band can pull a mark far out, and the centre too.", "Densities of states are of both spins, and are converged to about 5%, except beside narrow peaks and in dips. Those at the Fermi level are averaged over about 0.1 eV, so beside a steep edge they take in its tail.", "The rest of the states lies in shells that aren't named, such as most elements' outer s, or in no orbital, as between the atoms. Most metals' empty p shells aren't projected on, so their neighbours' counts and shares take in part of that weight.", "The empty d shell of Sr is projected on for the shares, and not for the counts.", "The d shell of Sr is wide enough to take in part of the neighbours' states, so its weight at the Fermi level can be too high."], "caution": "The crystal's structure or ground state is in some doubt; see the notes after the results.", "values": {"filled_shells": {"Ga 4s": {"electrons_per_atom": 1.5, "centre_eV": -5.81, "lower_mark_eV": -7.1, "upper_mark_eV": -3.2}, "Ga 4p": {"electrons_per_atom": 3.1, "centre_eV": -1.19, "lower_mark_eV": -3.7, "upper_mark_eV": -0.3}, "Ge 4s": {"electrons_per_atom": 1.8, "centre_eV": -7.49, "lower_mark_eV": -7.6, "upper_mark_eV": -6.5}, "Ge 4p": {"electrons_per_atom": 4.2, "centre_eV": -1.22, "lower_mark_eV": -2.2, "upper_mark_eV": -0.5}}, "states_at_the_fermi_level_per_eV_per_atom": 0.48, "mean_states_per_eV_per_atom_in_ranges_from_the_fermi_level": {"−1.5 to 0 eV": 0.77, "−0.3 to 0 eV": 0.62, "0 to 0.3 eV": 0.55, "0 to 1.5 eV": 0.58}, "shares_at_the_fermi_level_percent": {"Sr 4d": 52, "Ga 4p": 27, "Ge 4p": 11, "the rest": 9}, "states_at_the_fermi_level_per_eV_per_atom_of_its_element": {"Sr 4d": 0.4, "Ga 4s": 0.009, "Ga 4p": 0.52, "Ge 4s": 0.006, "Ge 4p": 0.43}}, "structure": {"cell": {"a": 8.262, "c": 15.976}, "sites": [["Sr", "4c", 0, 0, 0], ["Sr", "16l", 0.1803, 0.6803, 0.145], ["Ga", "8h", 0.395, 0.895, 0], ["Ge", "4a", 0, 0, 0.25]], "relaxed_in": "r²SCAN", "starting_structure": "a calculated one from the Alexandria database"}, "ground_state": {"method": "r²SCAN", "program": "our DFT code", "energy_above_hull_meV_per_atom": 39, "magnetic_order": "ferromagnetic", "kind_of_order_is_decided_in_this_method": false}, "notes_on_the_results": {"notes": ["Within 1.5 eV of the Fermi level the density of states, per eV and atom and averaged over about 0.1 eV, is highest (1.19) at the upper end of that range. Within 1.5 eV of the Fermi level it is lowest (0.24) at +0.75 eV.", "The remaining notes are on the crystal's structure and ground state.", "The magnetic order is undecided, since the lowest states are too close to rank with confidence. DFT often gives a metal weak moments that the real one lacks, so this one's may not be real."]}, "run_times": {"this_property": ["Our DFT code, r²SCAN single point with density of states, 2 runs (16 atoms, 5×5×5 k-mesh, 9×9×9 k-mesh for the density of states, spin-polarised): 88 to 90 s each on 16 vCPUs (AMD EPYC).", "Of these, the runs added for the analysis of the shells (methods run: r²SCAN) used 23 vCPU-minutes.", "Of these, the runs added for the analysis of the Fermi level (methods run: r²SCAN) used 24 vCPU-minutes.", "A calculation may also rest on runs that weren't added for it."]}}